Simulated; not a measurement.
{"formula": "Sc4AuC2Bi", "space_group": "P-6m2", "property": "orbital make-up of the electronic states", "method": {"name": "r²SCAN, with Löwdin's projections of the states", "program": "our DFT code", "known_error": "In our tests on 61 crystals, our DFT code and VASP agreed within 0.05 eV on a centre and 1 point on a share nine times in ten, but another choice of orbitals often changes a share by 10 to 60% of itself, and typically moves a centre by 0.1 eV, or by 0.3 for an early metal's d and 0.7 for a metal's p."}, "notes": ["Our DFT code projects the states on free atoms' orbitals, made orthogonal by Löwdin's method, and our own script averages over energy, so counts and shares are approximate.", "A shell's centre is the mean energy of the middle 80% of its filled states, over all its element's atoms, and its marks are the means around their 10% and 90% points. Its count includes its share of the bonds, so a formally empty shell has one too.", "Energies are from the Fermi level, and states are counted down to −12 eV, or −17 for Sc 3d, C 2p, Bi 6s and Bi 6p. A shell may have gaps between its marks, so its centre is a mean and needn't be a level. Weight in a distant band can pull a mark far out, and the centre too.", "Densities of states are of both spins, and are converged to about 5%, except beside narrow peaks and in dips. Those at the Fermi level are averaged over about 0.1 eV, so beside a steep edge they take in its tail.", "The rest of the states lies in shells that aren't named, such as most elements' outer s, or in no orbital, as between the atoms. Most metals' empty p shells aren't projected on, so their neighbours' counts and shares take in part of that weight.", "The d shell of Sc is wide enough to take in part of the neighbours' states, so its weight in the filled states and at the Fermi level can be too high.", "These states are calculated without spin–orbit coupling, which would split Au 5d and Bi 6p."], "caution": "The crystal's structure or ground state is in some doubt; see the notes after the results.", "structure": {"cell": {"a": 3.43, "c": 13.98}, "sites": [["Sc", "2g", 0, 0, 0.3197], ["Sc", "2h", "1/3", "2/3", 0.1494], ["Au", "1a", 0, 0, 0], ["C", "2i", "2/3", "1/3", 0.2388], ["Bi", "1d", "1/3", "2/3", 0.5]], "relaxed_in": "r²SCAN", "starting_structure": "a calculated one from the Open Quantum Materials Database"}, "values": {"filled_shells": {"Sc 3d": {"electrons_per_atom": 1.8, "centre_eV": null, "lower_mark_eV": null, "upper_mark_eV": -0.4}, "Au 5d": {"electrons_per_atom": 9.7, "centre_eV": -5.04, "lower_mark_eV": -5.6, "upper_mark_eV": -3.9}, "C 2p": {"electrons_per_atom": 3.5, "centre_eV": -2.3, "lower_mark_eV": -3.6, "upper_mark_eV": -1.7}, "Bi 6s": {"electrons_per_atom": 1.8, "centre_eV": -11.43, "lower_mark_eV": -13.1, "upper_mark_eV": -7.6}, "Bi 6p": {"electrons_per_atom": 3.6, "centre_eV": -3.19, "lower_mark_eV": null, "upper_mark_eV": -1.1}}, "states_at_the_fermi_level_per_eV_per_atom": 0.4, "mean_states_per_eV_per_atom_in_ranges_from_the_fermi_level": {"−1.5 to 0 eV": 0.19, "−0.3 to 0 eV": 0.38, "0 to 0.3 eV": 0.47, "0 to 1.5 eV": 0.56}, "shares_at_the_fermi_level_percent": {"Sc 3d": 66, "Bi 6p": 10, "C 2p": 4, "Au 5d": 2, "the rest": 18}, "states_at_the_fermi_level_per_eV_per_atom_of_its_element": {"Sc 3d": 0.52, "Au 5d": 0.053, "C 2p": 0.057, "Bi 6s": 0.014, "Bi 6p": 0.31}}, "ground_state": {"method": "r²SCAN", "program": "our DFT code", "energy_above_hull_meV_per_atom": 15, "magnetic_order": "ferromagnetic", "kind_of_order_is_decided_in_this_method": false}, "notes_on_the_results": {"notes": ["Part of Sc 3d lies far down, among the s bands, which pull its lower mark down to −7.5 eV, and can pull its centre too, which comes out at −2.51 eV, so neither is given as a value.", "Part of Bi 6p lies far down, among the s bands, which pull its lower mark down to −5.9 eV, so that isn't given as a value.", "Within 1.5 eV of the Fermi level the density of states, per eV and atom and averaged over about 0.1 eV, is highest (0.81) at +1.00 eV. It stays above half of that from +0.08 to +1.43 eV. Within 1.5 eV of the Fermi level it is lowest (0.069) at −1.05 eV.", "The remaining notes are on the crystal's structure and ground state.", "The magnetic order is undecided, since a rougher run with opposed spins, which are slight within the atomic spheres, ended near or below parallel spins and wasn't followed up. DFT often gives a metal weak moments that the real one lacks, so this one's may not be real."]}, "run_times": {"this_property": ["Our DFT code, r²SCAN single point with density of states (8 atoms, 432 k-points, 2,420-point k-mesh for the density of states, spin-polarised): 36 s on 16 vCPUs (AMD EPYC)."]}}